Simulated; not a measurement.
{"step": "CH3C(CH)O* + O* → CH3C(C)O* + OH*", "face": "Mo(321)", "about": "Part of a network of reactions for the thermal atomic layer deposition of Mo on itself. The slab was cut from the crystal at rev-vdW-DF2's lattice (a = 3.149 Å), and is 8.2 Å thick, with its lowest 45% of atoms held. It has narrow (110) terraces, between close-packed steps. In rev-vdW-DF2's tests of this slab with Cl, CO and an adatom, a finer k-mesh than the energies' moved an energy of adsorption by up to 0.02 eV (0.9%), a wider cell (where the site was the same) by 0.010 eV (0.5%), and more held layers by 0.007 eV (0.4%), where the percentages are of those energies' mean size.", "method": "Plane-wave PAW DFT in our DFT code. rev-vdW-DF2 made the structures and vibrations, from starts that learned potentials proposed, and r²SCAN+rVV10, optB88-vdW and RPBE are single points on those structures. optB88-vdW is close kin to rev-vdW-DF2, so their agreement shows little, and RPBE has no dispersion, so it binds large fragments too weakly. A star marks what is adsorbed. Each fragment is alone in its cell on a clean face, where a film that grows is crowded and rough. Energies are electronic, with no zero-point energy unless they say so. The slab is Mo66, with its lowest 30 atoms held, in a cell of 1.11 nm² by 25 Å, with a dipole correction. Its k-mesh is 2×2 shifted for structures and 3×3 for energies, which are extrapolated from a Gaussian smearing of 0.2 eV. Each energy had a search for lower electronic states. rev-vdW-DF2's also tested for a magnet, and the other methods have spin only where it found one. Wavenumbers are with the slab held still, so by the reduced mass the stretch of a bond to one of its atoms is too low, by up to about half where that atom is much the lighter. Reactants and products are each at their lowest found, and apart, from runs that aren't among those timed here. Atoms count as bonded within 1.22 times the sum of their covalent radii plus 0.1 Å, and hollows of different stacking aren't told apart.", "search": "The learned potential PET-MAD began 18 scans and 40 guesses with the bonds half made, and refined the lowest, which it also tried at 24 other places. Another learned potential climbed from 32 copies of the lowest tops. DFT tried 2 of the lowest paths, and a lower one may exist. Moves between sites and conformers are taken to be faster than the step. One calculator jumped between all these structures, which is the likely cause of any warning on its trajectory's energy.", "known_errors": ["Against 15 barriers of small molecules on Ru, Rh, Ir and NiAl, derived from measurements (three are those of functionals that match molecular beams, one of them RPBE), the mean absolute error was 0.41 eV (46% of the mean size) in rev-vdW-DF2, 0.50 (55%) in r²SCAN+rVV10, 0.35 (39%) in optB88-vdW and 0.16 (18%) in RPBE. On average rev-vdW-DF2 put the 7 from the gas 0.56 eV (77%) too low, the 5 splittings on the surface 0.29 eV (31%) too low and the 3 recombinations 0.28 eV (22%) too high. In rev-vdW-DF2, 29 differences between them of over 0.2 eV (0.87 on average) were 58% off, and 86% had the right sign. So rev-vdW-DF2 missed our pass mark (0.2 eV and 25%, with differences under 50% off and 85% right in sign). RPBE met it. Trends between faces are barely tested. No measured case had a halogen, a precursor or a large ligand, or was on Mo or a silicide.", "A random 162 steps were searched again on PET-MAD alone, about three times as hard and from another seed. In rev-vdW-DF2 its top was over 0.1 eV lower (about 14% of a typical barrier) in 24, and that much higher in 11. Only 10 of the lower ones were converged saddles that lead to the products, and those were at most 0.5 eV lower.", "As a test of the program alone, VASP made r²SCAN+rVV10 single points on the same structures for 1099 steps of smaller fragments without spin. Its barriers differed from our DFT code's by a mean 0.004 eV (0.6% of their mean size), and by at most 0.03."], "outcome": "The top is a saddle that was converged on DFT's forces, with a negative curvature along its mode. DFT relaxations from its two sides gave the structures before and after it. Those could stop at 0.05 eV/Å, so either may be a shelf and no true minimum.", "top_above_the_reactants_eV": {"rev-vdW-DF2": 1.22, "r²SCAN+rVV10": 1.26, "optB88-vdW": 1.35, "RPBE": 1.49, "range": "0.27 eV, 20% of their mean size (0.13 eV without RPBE)"}, "reaction_energy_eV": {"rev-vdW-DF2": 0.04, "r²SCAN+rVV10": 0.01, "optB88-vdW": 0.11, "RPBE": -0.02, "range": "0.13 eV, of values near zero (0.10 eV without RPBE)", "signs": "too near zero to tell"}, "rates": {"about": "By transition-state theory, at kT/h over the highest in free energy of the top and the two sides, with no tunnelling, diffusion or count of equivalent paths. Where two fragments meet, a constant is per site, and is to be multiplied by both coverages. The adsorbate's atoms vibrate harmonically on a rigid slab, with imaginary modes and those under 50 cm⁻¹ raised to that, which understates the entropy of what is loosely bound.", "°C": [200, 300, 400], "forward": {"rev-vdW-DF2_zero_point_change_to_the_top_eV": -0.16, "rev-vdW-DF2_prefactor_over_the_top_at_300_°C_per_s": "3.6e+12", "log10_rate_constant_per_s": {"rev-vdW-DF2": [1.3, 3.3, 4.7], "r²SCAN+rVV10": [0.8, 2.9, 4.4], "optB88-vdW": [-0.1, 2.1, 3.7], "RPBE": [-1.6, 0.9, 2.7], "range": [2.9, 2.4, 2.0], "range_without_RPBE": [1.4, 1.2, 1.0]}}, "backward": {"rev-vdW-DF2_zero_point_change_to_the_top_eV": -0.15, "rev-vdW-DF2_prefactor_over_the_top_at_300_°C_per_s": "2.8e+12", "log10_rate_constant_per_s": {"rev-vdW-DF2": [1.5, 3.4, 4.8], "r²SCAN+rVV10": [0.8, 2.8, 4.3], "optB88-vdW": [0.9, 2.9, 4.3], "RPBE": [-2.0, 0.5, 2.3], "range": [3.5, 2.9, 2.5], "range_without_RPBE": [0.7, 0.6, 0.5]}}}, "in_rev-vdW-DF2": {"apart": {"CH3C(CH)O*": "C to 2 Mo; C to 1 Mo; O to 2 Mo", "O*": "O to 3 Mo", "CH3C(C)O*": "C to 4 Mo; C to 1 Mo; O to 2 Mo", "OH*": "O to 2 Mo"}, "along_the_path": {"before": {"eV_against_the_top_on_the_structures_mesh": -0.75, "parting_C1–H2_Å": 1.13, "forming_H2–O9_Å": 2.02, "bonded": "C to 3 Mo; H to 1 Mo; C to 2 Mo; O to 2 Mo; O to 3 Mo"}, "top": {"eV_against_the_top_on_the_structures_mesh": 0.0, "parting_C1–H2_Å": 1.53, "forming_H2–O9_Å": 1.25, "bonded": "C to 3 Mo; H to 1 Mo; C to 2 Mo; O to 2 Mo; O to 3 Mo"}, "after": {"eV_against_the_top_on_the_structures_mesh": -0.87, "parting_C1–H2_Å": 4.05, "forming_H2–O9_Å": 0.97, "bonded": "C to 3 Mo; C to 2 Mo; O to 2 Mo (×2)"}}, "at_the_top": {"bonds_to_the_slab_Å": {"C1–Mo(s)": [2.1, 2.23, 2.27], "H2–Mo(s)": [2.01], "C3–Mo(s)": [2.41, 2.58], "O8–Mo(s)": [2.1, 2.2], "O9–Mo(s)": [2.11, 2.13, 2.26]}, "own_bonds_Å": {"C1–C3": 1.44, "C3–C4": 1.52, "C4–H5": 1.1, "C4–H6": 1.1, "C4–H7": 1.11, "C3–O8": 1.4, "H2–O9": 1.25}, "bader_charge_e": -2.26, "bader_charges_e": {"C1": -0.85, "H2": 0.4, "C3": 0.34, "C4": 0.02, "H5": 0.03, "H6": 0.03, "H7": -0.02, "O8": -1.08, "O9": -1.12}, "work_function_eV": {"clean": 4.45, "with_it": 4.37}, "d_band_centre_of_the_bonded_atoms_when_clean_eV": -0.18, "largest_move_of_a_slab_atom_Å": 0.17, "wavenumbers_cm-1": "1447i 95 164 202 236 252 294 311 361 393 452 504 542 571 798 898 962 976 1072 1222 1339 1396 1401 1408 2857 2936 3026", "structure_Å": "C1 0.00 0.00 0.49; H2 0.49 1.32 1.10; C3 -1.15 -0.49 1.20; C4 -1.86 0.39 2.21; H5 -1.85 1.44 1.91; H6 -1.36 0.27 3.19; H7 -2.92 0.08 2.36; O8 -1.42 -1.83 1.48; O9 0.99 2.46 1.12; Mo(s) -1.15 -0.58 -1.38; Mo(s) -0.20 1.87 -0.70; Mo(s) 1.76 -0.20 -0.64; Mo(s) -3.09 -1.42 0.11; Mo(s) -1.09 -3.30 0.01; Mo(s) 0.75 4.27 0.03; Mo(s) 2.76 2.17 0.01"}}, "run_times": ["a search for a fragment's poses with the learned potential PET-MAD (74 atoms): 356 s on 16 vCPUs (AMD EPYC).", "a search for a step's saddles with the learned potential PET-MAD (75 atoms): 1,223 s on 16 vCPUs (AMD EPYC).", "rev-vdW-DF2 search for a saddle and its ends in our DFT code, with the learned potential PET-MAD choosing the steps (75 atoms): 474 s on 16 vCPUs (AMD EPYC).", "rev-vdW-DF2 relaxation of a slab in our DFT code (66 atoms): 29 s on 16 vCPUs (AMD EPYC).", "rev-vdW-DF2 single point on a slab in our DFT code, with a search for lower electronic states, 3 runs (66 to 75 atoms): 16 to 359 s each on 16 vCPUs (AMD EPYC).", "r²SCAN+rVV10 single point on a slab in our DFT code, with a search for lower electronic states, 2 runs (66 to 75 atoms): 117 to 181 s each on 16 vCPUs (AMD EPYC, Intel Xeon).", "optB88-vdW single point on a slab in our DFT code, with a search for lower electronic states, 2 runs (66 to 75 atoms): 36 to 75 s each on 16 vCPUs (AMD EPYC).", "RPBE single point on a slab in our DFT code, with a search for lower electronic states, 2 runs (66 to 75 atoms): 34 to 60 s each on 16 vCPUs (AMD EPYC).", "searches for saddles and their ends with a learned potential, and not DFT (75 atoms): 20 s on one shared H100.", "rev-vdW-DF2 force constants of an adsorbate by finite differences in our DFT code, 2 runs (75 atoms): 561 to 646 s each on 16 vCPUs (AMD EPYC, Intel Xeon)."]}